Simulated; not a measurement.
{"series": "Loss of Br from SnBrZ3 as a radical, in the gas", "what_changes": "the ligand Z, which stays", "about": "These values are gathered from the members' own records, and the series may have further members that aren't given here. A pair of members is compared in the methods that have both. The methods disagree on it if two put it in opposite orders, each by more than any stated margin, and it's otherwise too close to tell if one is within that margin. Signs are counted likewise. A percentage is null where the mean size is within the margin. Agreement between methods doesn't show that they're right.", "quantities": [{"quantity": "the reaction's enthalpy at 298 K, in kJ/mol", "methods_and_checks": ["Single points, in Gaussian bases, on PBE0-D3(BJ) structures, with shared vibrational and spin–orbit terms. CCSD(T) is in a triple-zeta basis, with MP2's correction to quadruple zeta. A member may never have been made. The check that follows covers only the members that are marked as within it. On 36 measured main-group bond enthalpies (nearly all to H, halogens or alkyls, and none of them to Ga or In), ωB97M-V is off by a mean of 10 kJ/mol (3.1%), and passes the marks that were set beforehand."], "members": [{"member": "SnH3Br (Z = H)", "note": "It's within the check.", "ωB97M-V": 324.7, "PBE0-D3(BJ)": 331.0, "r²SCAN-D4": 329.6, "ωB97M(2)": 335.1, "CCSD(T)": 331.2}, {"member": "SnMe3Br (Z = Me)", "note": "It's within the check.", "ωB97M-V": 352.7, "PBE0-D3(BJ)": 357.9, "r²SCAN-D4": 356.4, "ωB97M(2)": 363.7, "CCSD(T)": 360.9}, {"member": "SnCl3Br (Z = Cl)", "note": "It's within the check.", "ωB97M-V": 286.9, "PBE0-D3(BJ)": 290.0, "r²SCAN-D4": 288.1, "ωB97M(2)": 301.0, "CCSD(T)": 297.4}, {"member": "SnBr4 (Z = Br)", "note": "It's within the check.", "ωB97M-V": 279.6, "PBE0-D3(BJ)": 282.1, "r²SCAN-D4": 279.7, "ωB97M(2)": 294.0, "CCSD(T)": 289.8}], "agreement": {"margin": 4.0, "all methods": {"on_each_member's_sign": {"agree": 4, "disagree": 0}, "on_each_pair's_order": {"agree": 6, "disagree": 0}}, "PBE0-D3(BJ) against ωB97M-V": {"on_each_member's_sign": {"agree": 4, "disagree": 0}, "on_each_pair's_order": {"agree": 6, "disagree": 0}, "mean_difference": 4.28, "mean_absolute_difference_as_percent_of_the_mean_size": 1.4, "mean_absolute_difference_in_changes_between_members_as_percent_of_their_mean_size": 5.3}, "r²SCAN-D4 against ωB97M-V": {"on_each_member's_sign": {"agree": 4, "disagree": 0}, "on_each_pair's_order": {"agree": 6, "disagree": 0}, "mean_difference": 2.48, "mean_absolute_difference_as_percent_of_the_mean_size": 0.8, "mean_absolute_difference_in_changes_between_members_as_percent_of_their_mean_size": 6.6}, "ωB97M(2) against ωB97M-V": {"on_each_member's_sign": {"agree": 4, "disagree": 0}, "on_each_pair's_order": {"agree": 6, "disagree": 0}, "mean_difference": 12.5, "mean_absolute_difference_as_percent_of_the_mean_size": 4.0, "mean_absolute_difference_in_changes_between_members_as_percent_of_their_mean_size": 5.9}, "CCSD(T) against ωB97M-V": {"on_each_member's_sign": {"agree": 4, "disagree": 0}, "on_each_pair's_order": {"agree": 6, "disagree": 0}, "mean_difference": 8.85, "mean_absolute_difference_as_percent_of_the_mean_size": 2.8, "mean_absolute_difference_in_changes_between_members_as_percent_of_their_mean_size": 5.4}}}, {"quantity": "the length of the bond that breaks, in Å", "methods_and_checks": ["Relaxed in PBE0-D3(BJ), in the DFT code. On 33 measured gas-phase bond lengths, PBE0-D3(BJ) is off by a mean of 0.009 Å (0.5%), and passes the marks that were set beforehand."], "members": [{"member": "SnH3Br (Z = H)", "PBE0-D3(BJ)": 2.482}, {"member": "SnMe3Br (Z = Me)", "PBE0-D3(BJ)": 2.509}, {"member": "SnCl3Br (Z = Cl)", "PBE0-D3(BJ)": 2.433}, {"member": "SnBr4 (Z = Br)", "PBE0-D3(BJ)": 2.445}]}]}